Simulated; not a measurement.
{"step": "Ru(CH2CHCHCH2)(PhEt)* + O* → Ru(PhEt)* + CH2CHCHCH2O*", "abbreviations": {"PhEt": "ethylbenzene, C8H10"}, "face": "Ru(10-11)", "about": "Part of a network of reactions for the thermal atomic layer deposition of Ru on itself. The slab was cut from the crystal at rev-vdW-DF2's lattice (a = 2.711, c = 4.276 Å), and is 6.5 Å thick, with its lowest 50% of atoms held. In rev-vdW-DF2 its surface energy is 10% above that of the lowest face that was tried, (0001). In rev-vdW-DF2's tests of this slab with Cl, CO and an adatom, a finer k-mesh than the energies' moved an energy of adsorption by up to 0.02 eV (1.0%), a wider cell (where the site was the same) by 0.008 eV (0.4%), and more held layers by 0.09 eV (4.8%), where the percentages are of those energies' mean size.", "method": "Plane-wave PAW DFT in our DFT code. rev-vdW-DF2 made the structures and vibrations, from starts that learned potentials proposed, and r²SCAN+rVV10, optB88-vdW and RPBE are single points on those structures. optB88-vdW is close kin to rev-vdW-DF2, so their agreement shows little, and RPBE has no dispersion, so it binds large fragments too weakly. A star marks what is adsorbed. Each fragment is alone in its cell on a clean face, where a film that grows is crowded and rough. Energies are electronic, with no zero-point energy unless they say so. The slab is Ru96, with its lowest 48 atoms held, in a cell of 1.59 nm² by 25 Å, with a dipole correction. Its k-mesh is 2×2 shifted for structures and 2×2 shifted for energies, which are extrapolated from a Gaussian smearing of 0.2 eV. Each energy had a search for lower electronic states. rev-vdW-DF2's also tested for a magnet, and the other methods have spin only where it found one. Wavenumbers are with the slab held still, so by the reduced mass the stretch of a bond to one of its atoms is too low, by up to about half where that atom is much the lighter. Reactants and products are each at their lowest found, and apart, from runs that aren't among those timed here. For a metal complex that any cycle doses, a whole silane, H2, O2, O3 and N2O, that is only among the forms in which it lands from the gas. Atoms count as bonded within 1.22 times the sum of their covalent radii plus 0.1 Å, and hollows of different stacking aren't told apart.", "search": "The learned potential PET-MAD began 32 scans, and refined the lowest, which it also tried at 24 other places. Another learned potential climbed from 32 copies of the lowest tops. A second search began from a low pose of Ru(CH2CHCHCH2)(PhEt)* that DFT had relaxed. DFT tried 2 of the lowest paths, and a lower one may exist. Moves between sites and conformers are taken to be faster than the step. One calculator jumped between all these structures, which is the likely cause of any warning on its trajectory's energy.", "known_errors": ["Against 15 barriers of small molecules on Ru, Rh, Ir and NiAl, derived from measurements (three are those of functionals that match molecular beams, one of them RPBE), the mean absolute error was 0.41 eV (46% of the mean size) in rev-vdW-DF2, 0.50 (55%) in r²SCAN+rVV10, 0.35 (39%) in optB88-vdW and 0.16 (18%) in RPBE. On average rev-vdW-DF2 put the 7 from the gas 0.56 eV (77%) too low, the 5 splittings on the surface 0.29 eV (31%) too low and the 3 recombinations 0.28 eV (22%) too high. In rev-vdW-DF2, 29 differences between them of over 0.2 eV (0.87 on average) were 58% off, and 86% had the right sign. So rev-vdW-DF2 missed our pass mark (0.2 eV and 25%, with differences under 50% off and 85% right in sign). RPBE met it. Trends between faces are barely tested. No measured case had a halogen, a precursor or a large ligand, or was on Mo or a silicide.", "In all 26 whole reactions that were checked against tabulated enthalpies (of metal halides, carbonyls and RuO₄), all four methods put the way from the gaseous precursor to the film too far uphill, by a mean 1.6 to 1.9 eV a molecule (47% to 57% of the mean size). Their spread doesn't show this error, and how it's shared among the steps is unknown.", "A random 162 steps were searched again on PET-MAD alone, about three times as hard and from another seed. In rev-vdW-DF2 its top was over 0.1 eV lower (about 14% of a typical barrier) in 24, and that much higher in 11. Only 10 of the lower ones were converged saddles that lead to the products, and those were at most 0.5 eV lower.", "As a test of the program alone, VASP made r²SCAN+rVV10 single points on the same structures for 1099 steps of smaller fragments without spin. Its barriers differed from our DFT code's by a mean 0.004 eV (0.6% of their mean size), and by at most 0.03."], "outcome": "The top is a saddle that was converged on DFT's forces, with a negative curvature along its mode. DFT relaxations from its two sides gave the structures before and after it. Those could stop at 0.05 eV/Å, so either may be a shelf and no true minimum. The Ru–C distance is already 2.76 Å in the minimum before this saddle, which is past what counts as a bond. ", "top_above_the_reactants_eV": {"r²SCAN+rVV10": 2.42, "optB88-vdW": 2.06, "RPBE": 2.17}, "reaction_energy_eV": {"rev-vdW-DF2": 0.72, "r²SCAN+rVV10": 0.78, "optB88-vdW": 0.58, "RPBE": 0.19, "range": "0.59 eV, 104% of their mean size (0.20 eV without RPBE)", "signs": "agree"}, "rates": {"about": "By transition-state theory, at kT/h over the highest in free energy of the top and the two sides, with no tunnelling, diffusion or count of equivalent paths. Where two fragments meet, a constant is per site, and is to be multiplied by both coverages. The adsorbate's atoms vibrate harmonically on a rigid slab, with imaginary modes and those under 50 cm⁻¹ raised to that, which understates the entropy of what is loosely bound.", "°C": [200, 300, 400], "forward": {"rev-vdW-DF2_zero_point_change_to_the_top_eV": 0.03, "rev-vdW-DF2_prefactor_over_the_top_at_300_°C_per_s": "3.7e+13", "log10_rate_constant_per_s": {"rev-vdW-DF2": [-10.7, -6.4, -3.4], "r²SCAN+rVV10": [-12.5, -7.9, -4.7], "optB88-vdW": [-8.7, -4.8, -2.0], "RPBE": [-9.9, -5.7, -2.8], "range": [3.8, 3.1, 2.7], "range_without_RPBE": [3.8, 3.1, 2.7]}}, "backward": {"rev-vdW-DF2_zero_point_change_to_the_top_eV": -0.12, "rev-vdW-DF2_prefactor_over_the_top_at_300_°C_per_s": "3.9e+13", "log10_rate_constant_per_s": {"rev-vdW-DF2": [-1.5, 1.2, 3.2], "r²SCAN+rVV10": [-2.6, 0.3, 2.4], "optB88-vdW": [-1.0, 1.6, 3.5], "RPBE": [-6.3, -2.7, -0.2], "range": [5.3, 4.3, 3.7], "range_without_RPBE": [1.6, 1.3, 1.1]}}}, "in_rev-vdW-DF2": {"apart": {"Ru(CH2CHCHCH2)(PhEt)*": "Ru to 5 Ru; C to 2 Ru (×2); C to 1 Ru (×6)", "O*": "O to 3 Ru", "Ru(PhEt)*": "Ru to 4 Ru", "CH2CHCHCH2O*": "C to 2 Ru (×2); H to 1 Ru (×2); C to 1 Ru; O to 2 Ru"}, "along_the_path": {"before": {"eV_against_the_top_on_the_structures_mesh": -1.62, "parting_Ru1–C9_Å": 2.76, "forming_C2–O30_Å": 3.08, "bonded": "Ru to 5 Ru; C to 1 Ru (×7); O to 3 Ru"}, "top": {"eV_against_the_top_on_the_structures_mesh": 0.0, "parting_Ru1–C9_Å": 2.75, "forming_C2–O30_Å": 2.01, "bonded": "Ru to 5 Ru; C to 1 Ru (×5); C to 3 Ru; H to 1 Ru; O to 2 Ru"}, "after": {"eV_against_the_top_on_the_structures_mesh": -0.74, "parting_Ru1–C9_Å": 3.03, "forming_C2–O30_Å": 1.44, "bonded": "Ru to 5 Ru; C to 1 Ru (×6); O to 2 Ru"}}, "at_the_top": {"bonds_to_the_slab_Å": {"Ru1–Ru(s)": [2.35, 2.4, 2.73, 2.81, 3.12], "C5–Ru(s)": [2.26], "C7–Ru(s)": [2.37, 2.41, 2.45], "H8–Ru(s)": [2.01], "C9–Ru(s)": [2.16], "C20–Ru(s)": [2.36], "C22–Ru(s)": [2.24], "C24–Ru(s)": [2.24], "O30–Ru(s)": [1.95, 1.97]}, "own_bonds_Å": {"C2–C5": 1.41, "C5–C7": 1.47, "C7–C9": 1.46, "C12–C16": 1.53, "C16–C19": 1.5, "C19–C20": 1.41, "C20–C22": 1.46, "C22–C24": 1.43, "Ru1–C26": 2.23, "C24–C26": 1.45, "Ru1–C28": 2.27, "C19–C28": 1.43, "C26–C28": 1.44}, "bader_charge_e": -1.14, "bader_charges_e": {"Ru1": 0.18, "C2": 0.08, "C5": -0.11, "C7": -0.17, "C9": -0.18, "C12": 0.02, "C16": 0.04, "C19": -0.0, "C20": -0.13, "C22": -0.11, "C24": -0.09, "C26": -0.11, "C28": -0.13, "O30": -0.82}, "work_function_eV": {"clean": 5.2, "with_it": 4.08}, "d_band_centre_of_the_bonded_atoms_when_clean_eV": -1.37, "largest_move_of_a_slab_atom_Å": 0.18, "wavenumbers_cm-1": "387i 50 55 80 85 103 113 126 129 135 139 190 199 228 246 263 268 288 301 317 358 384 400 401 423 463 467 521 539 563 615 658 668 712 739 741 759 807 822 833 862 873 900 906 962 969 978 987 1008 1031 1045 1053 1054 1107 1113 1144 1150 1213 1230 1243 1262 1308 1329 1350 1353 1357 1383 1389 1402 1425 1431 1436 1436 1460 2513 2743 2877 2937 2971 2973 3000 3018 3019 3020 3029 3031 3042 3054 3081 3128"}}, "notes": ["Whatever has over nine atoms other than H is in a wider cell than the rest. Each energy is taken against its own cell's clean slab."], "notes_on_the_results": {"doubts": ["Ru(CH2CHCHCH2)(PhEt)* has a ring that lies on the slab, and holds its Ru by only one carbon, so it's well on the way to splitting."]}, "run_times": ["a search for a fragment's poses with the learned potential PET-MAD (125 atoms): 1,212 s on 16 vCPUs (AMD EPYC).", "a search for a step's saddles with the learned potential PET-MAD, 2 runs (126 atoms): 3,221 to 4,985 s each on 16 vCPUs (Intel Xeon).", "rev-vdW-DF2 search for a saddle and its ends in our DFT code, with the learned potential PET-MAD choosing the steps, 5 runs (126 atoms): 717 to 15,993 s each on 16 vCPUs (AMD EPYC, Intel Xeon).", "rev-vdW-DF2 relaxation of a slab in our DFT code (96 atoms): 107 s on 16 vCPUs (Intel Xeon).", "rev-vdW-DF2 single point on a slab in our DFT code, with a search for lower electronic states, 3 runs (96 to 126 atoms): 45 to 565 s each on 16 vCPUs (AMD EPYC, Intel Xeon).", "r²SCAN+rVV10 single point on a slab in our DFT code, with a search for lower electronic states, 2 runs (96 to 126 atoms): 315 to 422 s each on 16 vCPUs (AMD EPYC, Intel Xeon).", "optB88-vdW single point on a slab in our DFT code, with a search for lower electronic states, 2 runs (96 to 126 atoms): 58 to 162 s each on 16 vCPUs (AMD EPYC, Intel Xeon).", "RPBE single point on a slab in our DFT code, with a search for lower electronic states, 2 runs (96 to 126 atoms): 39 to 78 s each on 16 vCPUs (AMD EPYC, Intel Xeon).", "searches for saddles and their ends with a learned potential, and not DFT (126 atoms): 20 s on one shared H100.", "rev-vdW-DF2 force constants of an adsorbate by finite differences in our DFT code, 5 runs (126 atoms): 1,171 to 2,180 s each on 16 vCPUs (AMD EPYC, Intel Xeon)."]}